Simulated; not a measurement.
{"formula": "KHgF6", "space_group": "P-1", "property": "magnetic ground state among collinear orders", "method": {"name": "r²SCAN", "program": "dft", "known_error": "On insulators without a U in our tests, it told rightly whether a magnet has a net moment or is an antiferromagnet in 124 of 135, missed measured ordered moments by 0.4 μB on average, and gave an order to 9 of 22 that really have none. Its competing phases and elements may have used any of our builds. Put on one zero, their energies agreed within 0.13 meV per atom in nine of ten, but about one magnetic run in fifty ended in another state."}, "notes": ["The moments are spins alone, and a site's is that within a sphere whose radius is about 0.4 of its atom's shortest bond.", "A label such as F1 counts that element's sites, in the structure's order.", "The values with spin–orbit coupling rest on a further run, with no atom moved and the spins started along c. All the others leave it out.", "Where the moments lie on non-metals, the gap in r²SCAN can be far narrower than a hybrid functional's."], "caution": "Some of these results are doubtful; see the notes after them.", "values": {"magnetic_order": "antiferromagnetic", "kind_of_order_is_decided_in_this_method": true, "net_moment_μB_per_formula_unit": 0.0, "site_moments_μB": {"Hg": [0.21, -0.21], "F1": [0.04, -0.04], "F2": [0.3, -0.3]}, "with_spin_orbit": {"sizes_of_spin_moments_μB": {"Hg": 0.21, "F": {"from": 0.02, "to": 0.3}}}, "without_it_on_the_same_k_points": {"sizes_of_spin_moments_μB": {"Hg": 0.21, "F": {"from": 0.02, "to": 0.3}}}, "list_of_orders": [{"order": "spins opposed in none of the Hg–Hg pairs at 4.73 Å, all at 5.39 Å and none at 5.74 Å", "energy_meV_per_magnetic_atom": -7.2}, {"order": "spins opposed in all of the Hg–Hg pairs at 4.73 Å, all at 5.39 Å and none at 5.74 Å", "energy_meV_per_magnetic_atom": -7.1}, {"order": "spins opposed in none of the Hg–Hg pairs at 4.73 Å, none at 5.39 Å and all at 5.74 Å", "energy_meV_per_magnetic_atom": -6.4}, {"order": "the ground state's order (spins opposed in all of the Hg–Hg pairs at 4.73 Å, none at 5.39 Å and all at 5.74 Å)", "energy_meV_per_magnetic_atom": -6.4}, {"order": "parallel spins", "energy_meV_per_magnetic_atom": 0}]}, "structure": {"cell": {"a": 4.766, "b": 5.437, "c": 5.766, "alpha": 76.37, "beta": 66.01, "gamma": 78.76}, "sites": [["K", "1a", 0, 0, 0], ["Hg", "1h", 0.5, 0.5, 0.5], ["F", "2i", 0.0666, 0.5125, 0.7216], ["F", "2i", 0.4354, 0.8001, 0.2064], ["F", "2i", 0.4651, 0.2394, 0.3403]], "relaxed_in": "r²SCAN", "starting_structure": "a calculated one from the Alexandria database"}, "ground_state": {"method": "r²SCAN", "program": "dft", "energy_above_hull_meV_per_atom": 49}, "notes_on_the_results": {"notes": ["By their coarse meshes of k-points, the list's energies can be several meV off.", "The crystal's relaxation moved far from the starting structure.", "Started from a learned potential's guess instead, DFT relaxes the crystal into another form, with space group P-1 and 17.49 Å³ per atom, which is 7 meV per atom lower, and which the energy above the hull doesn't count. That form is antiferromagnetic, with moments of up to 0.46 μB within atomic spheres.", "Spins are opposed in all of the Hg–Hg pairs at 4.77 Å and in none at 5.44 Å. The spins form alternating (101) layers, 4.2 Å apart.", "This is the lowest state found from 13 collinear starts. The list's distances and energies, per Hg, are from rougher runs with fewer k-points, on the structure relaxed from parallel spins. With the two compared states relaxed and with the full k-points, this state lies 7.7 meV per Hg below parallel spins. The order that is lowest in the list ends 0.5 meV per Hg above this one. The list leaves out further states, from −1.5 up."]}}